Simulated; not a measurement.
{"material": "amorphous Ge₄₉Te₂₉Se₂₂", "nominal_atomic_percent": {"Ge": 49.0, "Se": 22.0, "Te": 29.0}, "how_its_cells_were_made": "A learned potential (a NEP) cooled 6 melts of about 100 atoms (starting temperature 1200 K) at 0.7 K/ps, under 0.3 GPa, and another, PET-MAD, annealed them. VASP, in r²SCAN+rVV10 without spin, then relaxed each glass's atoms and volume at 0 K. The melts were cooled under a load, which was chosen to bring six trial glasses near their measured densities. So fast a quench leaves more disorder than a real glass has, and the composition may really crystallise or unmix.", "cell": "Number 2 of 6. One cell's values scatter about the glass's.", "atoms_in_the_cell": {"Ge": 49, "Se": 22, "Te": 29}, "structure": {"method": "A learned potential's quench, last relaxed in r²SCAN+rVV10 by our DFT code.", "cubic_cell_side_angstrom": 14.192, "positions_angstrom": {"Ge": [[12.12, 9.06, 13.1], [10.25, 4.42, 10.56], [4.99, 2.43, 13.5], [11.73, 1.75, 6.72], [7.68, 6.74, 2.35], [11.64, 13.51, 4.25], [12.38, 2.99, 11.39], [1.22, 9.28, 11.1], [3.8, 13.27, 12.05], [14.05, 6.6, 0.97], [4.45, 8.88, 4.04], [7.36, 3.9, 4.42], [4.11, 7.91, 6.43], [13.63, 5.05, 4.26], [5.61, 10.69, 9.34], [4.31, 6.15, 12.52], [6.4, 13.38, 1.68], [1.39, 13.72, 4.99], [0.4, 12.35, 13.35], [9.71, 9.68, 1.94], [5.36, 5.41, 2.07], [2.99, 4.59, 8.34], [8.13, 0.66, 5.22], [11.62, 7.76, 8.53], [7.3, 8.46, 13.05], [1.92, 5.29, 4.49], [1.73, 0.45, 1.75], [7.4, 6.96, 11.08], [10.2, 6.57, 4.88], [12.8, 4.03, 6.45], [13.18, 13.9, 6.22], [5.89, 8.09, 9.5], [0.53, 6.8, 11.52], [3.94, 10.09, 0.54], [8.93, 13.22, 1.27], [3.4, 11.29, 6.34], [7.19, 11.0, 12.94], [2.99, 3.07, 4.82], [11.92, 10.61, 5.88], [10.01, 1.57, 8.67], [5.45, 13.91, 7.01], [0.47, 4.12, 8.21], [1.17, 1.12, 11.33], [4.35, 1.99, 3.06], [10.83, 11.63, 9.16], [7.64, 13.56, 10.28], [9.13, 1.81, 12.77], [12.3, 13.75, 14.03], [12.52, 7.25, 4.36]], "Se": [[10.47, 3.9, 13.02], [0.9, 1.93, 4.67], [3.79, 7.21, 10.49], [2.61, 12.8, 0.21], [5.21, 7.74, 0.0], [13.56, 5.74, 9.65], [7.8, 2.85, 6.42], [9.27, 4.94, 3.22], [3.73, 13.9, 3.35], [2.79, 13.47, 7.11], [5.53, 5.33, 4.55], [10.2, 1.03, 0.88], [9.73, 6.84, 10.67], [2.2, 6.33, 6.64], [13.01, 12.01, 7.73], [7.93, 11.02, 10.37], [3.16, 2.59, 1.03], [5.94, 6.8, 7.5], [3.92, 2.77, 6.96], [5.32, 13.75, 9.46], [12.74, 6.56, 13.0], [10.55, 1.57, 4.54]], "Te": [[2.3, 10.51, 4.14], [10.53, 5.35, 7.16], [6.35, 10.68, 1.66], [10.02, 11.38, 13.85], [6.02, 11.2, 6.32], [6.52, 4.73, 12.19], [13.49, 8.47, 6.47], [12.93, 4.28, 1.91], [13.29, 13.01, 2.27], [3.52, 2.24, 11.21], [6.2, 14.13, 13.27], [12.42, 8.91, 2.37], [2.81, 9.53, 8.16], [1.11, 12.74, 10.79], [8.9, 13.58, 7.64], [8.37, 8.36, 4.44], [14.09, 1.7, 9.1], [4.39, 10.58, 12.04], [12.68, 9.73, 10.47], [8.05, 3.07, 9.81], [14.09, 1.8, 13.53], [0.6, 9.69, 13.74], [11.06, 0.58, 10.99], [9.25, 7.35, 0.31], [1.91, 5.25, 13.21], [6.93, 2.26, 2.44], [2.99, 6.92, 2.7], [9.5, 12.14, 3.7], [9.83, 9.72, 7.46]]}}, "density": {"method": "The volume that VASP's r²SCAN+rVV10 gave after the learned potential's quench.", "known_error": "It was about 4% under the measured density in 32 chalcogenide glasses and films.", "g_per_cm3": 5.23}, "thermal_conductivity": {"method": "Calculated by the harmonic theory of Allen and Feldman, in r²SCAN+rVV10 without spin, by our plane-wave PAW DFT code. That relaxed the cell's atoms again at its volume, to 0.003 eV/Å, and found its force constants by perturbation theory, at 300 eV and Γ. They were interpolated to 4×4×4 wavevectors, with the long-ranged forces of the Born charges. A mode's diffusivity sums its couplings to the others by the heat flux, and we gave that sum's delta function a Gaussian's standard deviation of 0.36 meV, which is four spacings of the lower half of the modes. The modes have Bose–Einstein statistics, and the structure is frozen at every temperature. Anharmonicity, the long free paths of sound waves, any electrons' heat and a film's interfaces are left out.", "known_error": "It usually reads low, and it failed its check on changes. For about 35 chalcogenide glasses and films at room temperature, it gave a median of about 0.75 of the measured value, and 0.6 to 1.15 for eight in ten. Most bulk selenides read about 0.7, as did Ge₂Sb₂Te₅, the best-measured film, while one laboratory's films and two Te-rich glasses mostly read high. It followed the changes among bulk Ge–Ga–Se glasses, but among like tellurides it did worse than assuming none. Other temperatures are unchecked, and many such glasses soften or crystallise below 600 K.", "at_300_k_w_per_m_k": 0.177, "along_x_y_and_z_at_300_k_w_per_m_k": [0.174, 0.186, 0.172], "by_temperature_w_per_m_k": {"100 K": 0.16, "150 K": 0.17, "200 K": 0.174, "250 K": 0.176, "300 K": 0.177, "400 K": 0.178, "500 K": 0.179, "600 K": 0.179}}, "dielectric_response": {"method": "Perturbation theory in r²SCAN+rVV10 by our DFT code, on one shifted k-point, with the ions' part from the harmonic modes at Γ. One soft mode can dominate that part in a cell.", "known_error": "These weren't checked against measurements, and defect levels in a quenched cell's gap can inflate them. In 99 chalcogenide cells the electronic constant was a median 6% above that of a method in VASP, and the static one 9%. In this cell, the program warned that the k-points may be too few for this response.", "electronic_dielectric_constant": 16.5, "static_dielectric_constant": 33.7, "mean_born_charges_e": {"Ge": 2.25, "Se": -2.3, "Te": -2.05}}, "run_times": ["r²SCAN+rVV10 relaxation, perturbation theory with a field and Allen–Feldman sums in our DFT code (100 atoms): 748 s on 16 vCPUs (AMD EPYC)."]}